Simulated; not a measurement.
{"formula": "BiAsS3", "space_group": "Pnma", "property": "orbital make-up of the electronic states", "method": {"name": "r²SCAN+rVV10, with Löwdin's projections of the states", "program": "our DFT code", "known_error": "In our tests on 61 crystals, our DFT code and VASP agreed within 0.05 eV on a centre and 1 point on a share nine times in ten, but another choice of orbitals often changes a share by 10 to 60% of itself, and typically moves a centre by 0.1 eV, or by 0.3 for an early metal's d and 0.7 for a metal's p."}, "notes": ["Our DFT code projects the states on free atoms' orbitals, made orthogonal by Löwdin's method, and our own script averages over energy, so counts and shares are approximate.", "A shell's centre is the mean energy of the middle 80% of its filled states, over all its element's atoms, and its marks are the means around their 10% and 90% points. Its count includes its share of the bonds, so a formally empty shell has one too.", "Energies are from the valence-band top, and states are counted down to −17 eV. A shell may have gaps between its marks, so its centre is a mean and needn't be a level. Weight in a distant band can pull a mark far out, and the centre too.", "The shares of the highest filled and the lowest empty state are means over any states that are degenerate with them. Those within 0.3 eV can differ, since a flatter band nearby can outweigh that state.", "The rest of the states lies in shells that aren't named, such as most elements' outer s, or in no orbital, as between the atoms.", "These states are calculated without spin–orbit coupling, which would split Bi 6p, and could mix or swap the make-up of the band edges.", "The remaining notes are on the crystal's structure and ground state.", "The ground state's two gaps alone don't show whether spin–orbit coupling has inverted the bands.", "Without spin–orbit coupling, the gap in r²SCAN+rVV10 of a compound of Pb, Bi or Po can be far wider than the real one, as it is in PbTe and Bi₂Te₃.", "With spin–orbit coupling a gap in r²SCAN+rVV10 is usually too narrow, unless the bands are inverted, so it needn't be nearer the real one than the gap without."], "structure": {"cell": {"a": 7.889, "b": 9.791, "c": 6.417}, "sites": [["Bi", "4a", 0, 0, 0], ["As", "4c", 0.0192, 0.25, 0.483], ["S", "4c", 0.1103, 0.25, 0.8186], ["S", "8d", 0.1764, 0.0733, 0.3614]], "relaxed_in": "r²SCAN+rVV10", "starting_structure": "a calculated one from the Alexandria database"}, "values": {"filled_shells": {"Bi 6s": {"electrons_per_atom": 2.0, "centre_eV": -10.64, "lower_mark_eV": -13.9, "upper_mark_eV": -3.6}, "Bi 6p": {"electrons_per_atom": 2.1, "centre_eV": null, "lower_mark_eV": null, "upper_mark_eV": -2.1}, "As 4s": {"electrons_per_atom": 1.8, "centre_eV": -10.76, "lower_mark_eV": -15.2, "upper_mark_eV": -2.5}, "As 4p": {"electrons_per_atom": 2.7, "centre_eV": null, "lower_mark_eV": null, "upper_mark_eV": -1.8}, "S 3p": {"electrons_per_atom": 4.6, "centre_eV": -2.91, "lower_mark_eV": -6.4, "upper_mark_eV": -1.0}}, "shares_within_0.3_eV_of_the_valence_band_top_percent": {"S 3p": 69, "As 4p": 10, "As 4s": 8, "Bi 6s": 8, "Bi 6p": 2, "the rest": 3}, "shares_within_0.3_eV_of_the_conduction_band_bottom_percent": {"Bi 6p": 52, "As 4p": 17, "S 3p": 13, "As 4s": 1, "the rest": 17}, "shares_of_the_highest_filled_state_percent": {"S 3p": 69, "As 4s": 11, "As 4p": 10, "Bi 6s": 8, "the rest": 2}, "shares_of_the_lowest_empty_state_percent": {"Bi 6p": 52, "As 4p": 23, "S 3p": 6, "the rest": 20}}, "ground_state": {"method": "r²SCAN+rVV10", "program": "our DFT code", "energy_above_hull_meV_per_atom": 45, "magnetic_order": "none"}, "notes_on_the_results": {"notes": ["Part of Bi 6p lies far down, among the s bands, which pull its lower mark down to −12.4 eV, and can pull its centre too, which comes out at −4.89 eV, so neither is given as a value.", "Part of As 4p lies far down, among the s bands, which pull its lower mark down to −12.9 eV, and can pull its centre too, which comes out at −5.03 eV, so neither is given as a value.", "The remaining notes are on the crystal's structure and ground state.", "The crystal's relaxation began in space group Pna2_1 with 20 atoms in the primitive cell, and ended within 0.03 Å of the higher symmetry of space group Pnma."]}, "run_times": {"this_property": ["Our DFT code, r²SCAN+rVV10 single point with density of states (20 atoms, 60 k-points, 378-point k-mesh for the density of states): 69 s on 16 vCPUs (AMD EPYC)."]}}